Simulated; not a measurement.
{"formula": "Ag4BeF6", "space_group": "Cc", "property": "relaxed structure and formation energy", "method": {"name": "r²SCAN", "program": "dft", "known_error": "On oxides and halides in our tests, it missed measured formation enthalpies by 0.07 eV per atom and volumes by 1% on average. Its competing phases and elements may have used any of our builds. Put on one zero, their energies agreed within 0.13 meV per atom in nine of ten, but about one magnetic run in fifty ended in another state."}, "notes": ["The hull is built from a list of measured and predicted phases of these elements, in the same method. Most of those were relaxed by a learned potential and then loosely by DFT, which in a few left the potential's cell as it was.", "In our tests the cohesive energies of 22 transition metals missed by 0.4 eV per atom on average, and a compound carries its elements' errors in proportion.", "A label such as Ag1 counts that element's sites, in the structure's order.", "The formation energy is relative to fcc Ag, hcp Be and F₂ molecules.", "Our list of phases has no other structure of this formula, so none was compared.", "r²SCAN puts Cu's and Ag's filled d levels too high, so such a compound's gap is typically 1 to 2 eV too narrow, and can close."], "values": {"formation_energy_eV_per_atom": -1.791, "energy_above_hull_meV_per_atom": 16, "cohesive_energy_eV_per_atom": 3.66, "band_gap_eV": 1.07, "gap_is_direct": true, "least_direct_gap_eV": 1.07, "density_g_per_cm3": 6.16, "volume_Å3_per_atom": 13.6, "magnetic_order": "none", "dimensions_of_bonding": 3, "is_polar": true, "nearest_neighbours_Å": {"Be–F": 1.54, "Ag–F": 2.2}, "neighbours": {"Ag1": "5 F at 2.36 to 2.46 Å and 2 Ag at 2.84 and 2.98 Å", "Ag2 and Ag3": "6 F at 2.20 to 2.90 Å and 3 Ag at 2.84 to 2.98 Å [more F from 3.18 Å]", "Ag4": "6 F at 2.25 to 2.80 Å and 2 Ag at 2.95 and 2.97 Å", "Be": "4 F at 1.54 to 1.57 Å [BeF₄ tetrahedron]", "F1 and F3": "1 Be at 1.55 to 1.56 Å and 4 Ag at 2.44 to 2.80 Å", "F2 and F4": "4 Ag at 2.20 to 2.44 Å", "F5": "1 Be at 1.54 Å and 3 Ag (1 at 2.35, 1 at 2.37 and 1 at 2.82 Å)", "F6": "1 Be at 1.57 Å and 3 Ag (1 at 2.32, 1 at 2.49 and 1 at 2.53 Å)"}, "shortest_distances_of_other_pairs_Å": {"Ag–Be": 3.16}, "lowest_mixture_of_other_formulas": [{"formula": "Ag2BeF4", "space_group": "Pnma", "share_of_atoms": 0.636, "formation_energy_eV_per_atom": -2.177, "structure_is_by_analogy": true}, {"formula": "AgF", "space_group": "P6_3/mmc", "share_of_atoms": 0.364, "formation_energy_eV_per_atom": -1.159, "structure_is_from": "our own calculations"}], "energy_above_that_mixture_meV_per_atom": 16}, "structure": {"cell": {"a": 8.758, "b": 6.757, "c": 10.6, "beta": 107.5}, "sites": [["Ag", "4a", 0, 0.1125, 0], ["Ag", "4a", 0.074, 0.3053, 0.2645], ["Ag", "4a", 0.26, 0.3374, 0.6277], ["Ag", "4a", 0.3098, 0.1296, 0.8812], ["Be", "4a", 0.423, 0.2286, 0.1863], ["F", "4a", 0.0389, 0.0931, 0.6966], ["F", "4a", 0.1723, 0.1409, 0.455], ["F", "4a", 0.2513, 0.2905, 0.1056], ["F", "4a", 0.2898, 0.4565, 0.8376], ["F", "4a", 0.432, 0.1525, 0.3256], ["F", "4a", 0.4775, 0.056, 0.111]], "relaxed_in": "r²SCAN", "before_relaxation": {"source": "a calculated one from the Alexandria database", "space_group": "Cc", "cell": {"a": 8.999, "b": 6.993, "c": 10.824, "beta": 108.76}, "sites": [["Ag", "4a", 0, 0.1022, 0], ["Ag", "4a", 0.0718, 0.3257, 0.264], ["Ag", "4a", 0.2605, 0.3321, 0.6295], ["Ag", "4a", 0.3059, 0.1127, 0.8764], ["Be", "4a", 0.4163, 0.2359, 0.1859], ["F", "4a", 0.03, 0.0904, 0.6936], ["F", "4a", 0.1693, 0.1554, 0.4499], ["F", "4a", 0.2438, 0.2931, 0.1085], ["F", "4a", 0.2923, 0.4375, 0.8372], ["F", "4a", 0.4326, 0.1644, 0.3266], ["F", "4a", 0.4685, 0.0665, 0.1115]]}}, "notes_on_the_results": {"notes": ["DFT reaches this structure both by itself and after a learned potential has taken the relaxation's first steps. No distortion of lower symmetry was looked for, except any that an order of spins or orbitals brings, so the crystal may be unstable against one.", "Through its 5 to 6 F, each Ag shares a face with 0 to 1 Ag, edges with 2 to 3 Ag and 0 to 2 Be, and corners with 9 to 12 Ag (Ag–F–Ag 60 to 152°) and 0 to 3 Be. Through its 4 F, Be shares edges with 4 Ag, and corners with 7 Ag.", "The AgF in the mixture lies 20 meV per atom below a measured form, which is in space group Fm-3m (COD 9008598).", "The relaxed crystal is itself among the listed phases, one from Alexandria.", "No lower state came from starting with parallel or opposed spins.", "The band gap is direct, at Γ."]}, "run_times": {"relaxation_and_ground_state": ["The learned potential PET-MAD, first guess at the structure, which DFT may not use (22 atoms): 13 s on 4 vCPUs (Intel Xeon).", "r²SCAN single point, 5 runs (22 atoms): from 12 s (24 k-points, light settings) to 37 s (30 k-points, spin-polarised) on 4 vCPUs (Intel Xeon), summing to 2.1 min.", "r²SCAN single point (22 atoms, 147 k-points): 35 s on 16 vCPUs (Intel Xeon).", "r²SCAN relaxation, 2 runs (22 atoms, 6 steps): 13 s (24 k-points) and 14 s (36 k-points) on 16 vCPUs (Intel Xeon).", "r²SCAN single point with band energies (22 atoms, 36 k-points, bands at 77 k-points): 30 s on 16 vCPUs (Intel Xeon).", "r²SCAN single point with band energies (22 atoms, 36 k-points, bands at 5 k-points): 20 s on 4 vCPUs (Intel Xeon).", "Together these used 35 vCPU-minutes."]}}